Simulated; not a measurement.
{"formula": "Ba2Sr2Bi2Se", "space_group": "I4/mmm", "property": "electronic permittivity and Born charges", "method": {"name": "HSE06 perturbation theory, with the ions held, on the structure from r²SCAN+rVV10", "program": "dft", "known_error": "In our tests of HSE06 on 19 crystals without moments, the electronic permittivity was typically 2% from the measured one, and at worst 35% too low."}, "notes": ["The indices and the reflectance, at normal incidence, hold well below the gap and above the vibrations, and the polarisability is by Clausius and Mossotti's relation. A single permittivity is a mean over directions, and the single index and the reflectance follow from the mean electronic permittivity. The principal indices are listed lowest first, and the birefringence is their spread.", "Tensors have x along a and y in the plane of a and b, and a Born tensor is that of the atom at its site's listed position, with a row for each direction of the field.", "The structure's stability wasn't tested in HSE06.", "The remaining notes are on the crystal's structure and ground state.", "The ground state's two gaps alone don't show whether spin–orbit coupling has inverted the bands.", "Without spin–orbit coupling, the gap in r²SCAN+rVV10 of a compound of Pb, Bi or Po can be far wider than the real one, as it is in PbTe and Bi₂Te₃.", "With spin–orbit coupling a gap in r²SCAN+rVV10 is usually too narrow, unless the bands are inverted, so it needn't be nearer the real one than the gap without."], "caution": "Some of these results are doubtful; see the notes after them.", "values": {"electronic_permittivity": 9.16, "refractive_index": 3.03, "principal_refractive_indices": [2.935, 3.071, 3.071], "birefringence": 0.136, "reflectance_below_the_gap": 0.253, "electronic_polarisability_Å3_per_formula_unit": 51.0, "electronic_permittivity_tensor": [[9.43, 0, 0], [0, 9.43, 0], [0, 0, 8.61]], "born_charges_e": [{"site": "Ba", "mean": 2.59, "tensor": [[2.6, 0, 0], [0, 2.6, 0], [0, 0, 2.57]]}, {"site": "Sr", "mean": 2.38, "tensor": [[3.05, 0, 0], [0, 2.05, 0], [0, 0, 2.04]]}, {"site": "Bi", "mean": -3.42, "tensor": [[-3.55, 0, 0], [0, -3.55, 0], [0, 0, -3.15]]}, {"site": "Se", "mean": -3.12, "tensor": [[-3.22, 0, 0], [0, -3.22, 0], [0, 0, -2.91]]}]}, "structure": {"cell": {"a": 5.645, "c": 18.354}, "sites": [["Ba", "4e", 0, 0, 0.178], ["Sr", "4c", 0, 0.5, 0], ["Bi", "4e", 0, 0, 0.3706], ["Se", "2a", 0, 0, 0]], "relaxed_in": "r²SCAN+rVV10", "starting_structure": "a calculated one from the Alexandria database"}, "ground_state": {"method": "r²SCAN+rVV10", "program": "dft", "energy_above_hull_meV_per_atom": 89, "magnetic_order": "none"}, "notes_on_the_results": {"notes": ["Those differ slightly, which adds to the error of any difference between the runs, and can by itself fail a check.", "The field's first k-mesh was too coarse, so HSE06's response is from a finer one.", "Where the gap without exact exchange is narrow or closed, as it is here, HSE06's electronic permittivity can be far off.", "Spin–orbit coupling more than halves the gap in r²SCAN+rVV10, so these values, which leave it out, may be far off."]}, "run_times": {"this_property": ["HSE06 single point (7 atoms, 32 k-points): 28 s on 16 vCPUs (Intel Xeon).", "HSE06 DFPT permittivity and Born charges with their ground state (7 atoms, 32 k-points): 8.3 min on 32 vCPUs (Intel Xeon).", "r²SCAN DFPT permittivity and Born charges with their ground state (7 atoms, 32 k-points): 3.2 min on 4 vCPUs (Intel Xeon).", "r²SCAN DFPT permittivity and Born charges with their ground state (7 atoms, 72 k-points, further k-points of its own for the field's response): 41 s on 16 vCPUs (Intel Xeon).", "HSE06 DFPT permittivity and Born charges with their ground state (7 atoms, 147 k-points, further k-points of its own for the field's response): 5.8 min on 32 vCPUs (Intel Xeon).", "Together these used 8.0 vCPU-hours."]}}